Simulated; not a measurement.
{"formula": "CaMg2Au8", "space_group": "C2/m", "property": "relaxed structure and formation energy", "method": {"name": "r²SCAN", "program": "dft", "known_error": "On alloys and other crystals with few anions or none in our tests, it missed measured formation enthalpies by 0.05 eV per atom and volumes by 1.5% on average. Its competing phases and elements may have used any of our builds. Put on one zero, their energies agreed within 0.13 meV per atom in nine of ten, but about one magnetic run in fifty ended in another state."}, "notes": ["A learned potential took the relaxation's first steps, and DFT finished it. No distortion of lower symmetry was looked for, except any that an order of spins or orbitals brings, so the crystal may be unstable against one.", "The values with spin–orbit coupling rest on a further run, with no atom moved. All the others leave it out.", "The hull is built from a list of measured and predicted phases of these elements, in the same method. Most of those were relaxed by a learned potential and then loosely by DFT, which in a few left the potential's cell as it was.", "In our tests the cohesive energies of 22 transition metals missed by 0.4 eV per atom on average, and a compound carries its elements' errors in proportion.", "The states at the Fermi level are averaged over about 0.1 eV.", "A label such as Au1 counts that element's sites, in the structure's order.", "The formation energy is relative to fcc Ca, hcp Mg and fcc Au.", "Our list of phases has no other structure of this formula, so none was compared."], "values": {"formation_energy_eV_per_atom": -0.47, "energy_above_hull_meV_per_atom": 43, "cohesive_energy_eV_per_atom": 3.46, "band_gap_eV": 0.0, "states_at_fermi_level_per_eV_per_atom": 0.24, "unenhanced_sommerfeld_coefficient_mJ_per_K2_per_mol_of_atoms": 0.56, "density_g_per_cm3": 13.83, "volume_Å3_per_atom": 18.17, "magnetic_order": "none", "formation_energy_with_spin_orbit_eV_per_atom": -0.47, "band_gap_with_spin_orbit_eV": 0.0, "states_at_fermi_level_with_spin_orbit_per_eV_per_atom": 0.24, "dimensions_of_bonding": 3, "is_polar": false, "nearest_neighbours_Å": {"Mg–Au": 2.79, "Ca–Au": 2.97}, "neighbours": {"Ca": "12 Au at 2.97 to 3.04 Å [cuboctahedron]", "Mg": "10 Au at 2.79 to 2.95 Å and 2 Mg at 3.23 Å [cuboctahedron]", "Au1": "3 Mg (2 at 2.79 and 1 at 2.95 Å), 8 Au at 2.87 to 3.29 Å and 1 Ca at 3.04 Å", "Au2": "3 Mg at 2.86 Å, 8 Au at 2.89 to 3.03 Å and 1 Ca at 2.97 Å [cuboctahedron]", "Au3": "3 Mg (2 at 2.80 and 1 at 2.92 Å), 7 Au at 2.87 to 3.22 Å and 2 Ca at 3.03 Å [cuboctahedron]", "Au4": "1 Mg at 2.81 Å, 9 Au at 2.86 to 3.22 Å and 2 Ca at 3.02 Å [cuboctahedron]"}, "lowest_mixture_of_other_formulas": [{"formula": "CaMgAu5", "space_group": "I-4m2", "share_of_atoms": 0.636, "formation_energy_eV_per_atom": -0.572, "structure_is_from": "our own calculations"}, {"formula": "MgAu3", "space_group": "Cmcm", "share_of_atoms": 0.364, "formation_energy_eV_per_atom": -0.408, "structure_is_from": "the Materials Project"}], "energy_above_that_mixture_meV_per_atom": 43}, "structure": {"cell": {"a": 15.014, "b": 4.105, "c": 6.79, "beta": 107.27}, "sites": [["Ca", "2a", 0, 0, 0], ["Mg", "4i", 0.2776, 0, 0.3435], ["Au", "4i", 0.1029, 0, 0.4595], ["Au", "4i", 0.1821, 0, 0.9116], ["Au", "4i", 0.3537, 0, 0.7923], ["Au", "4i", 0.455, 0, 0.2828]], "relaxed_in": "r²SCAN", "before_relaxation": {"source": "a calculated one from the Alexandria database", "space_group": "C2/m", "cell": {"a": 15.079, "b": 4.193, "c": 6.846, "beta": 107.95}, "sites": [["Ca", "2a", 0, 0, 0], ["Mg", "4i", 0.2774, 0, 0.344], ["Au", "4i", 0.1033, 0, 0.4602], ["Au", "4i", 0.1821, 0, 0.9117], ["Au", "4i", 0.3534, 0, 0.7918], ["Au", "4i", 0.4558, 0, 0.2813]]}}, "notes_on_the_results": {"notes": ["No lower state came from starting with parallel spins."]}, "run_times": {"relaxation_and_ground_state": ["The learned potential PET-MAD, first guess at the structure, which DFT may not use (11 atoms): 11 s on 4 vCPUs (AMD EPYC).", "r²SCAN single point, 2 runs (11 atoms): 14 s (48 k-points, spin-polarised) and 15 s (160 k-points, light settings) on 4 vCPUs (AMD EPYC).", "r²SCAN single point, 3 runs (11 atoms): from 9 s (160 k-points, spin-polarised, light settings) to 11 s (450 k-points) on 16 vCPUs (AMD EPYC), summing to 31 s.", "r²SCAN relaxation, 2 runs (11 atoms): 11 s (200 k-points, 5 steps) and 23 s (450 k-points, 4 steps) on 16 vCPUs (AMD EPYC).", "r²SCAN single point with band energies (11 atoms, 225 k-points, bands at 333 k-points): 31 s on 16 vCPUs (AMD EPYC).", "r²SCAN single point with density of states (11 atoms, 135 k-points, 1,080-point k-mesh for the density of states): 23 s on 16 vCPUs (Intel Xeon).", "r²SCAN+SOC single point with density of states (11 atoms, 135 k-points, 1,080-point k-mesh for the density of states): 65 s on 16 vCPUs (AMD EPYC).", "Together these used 52 vCPU-minutes."]}}